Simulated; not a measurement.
{"reaction": "[Ce(C₁₀H₁₂N₂O₈)(H₂O)₂] + e⁻ ⇌ [Ce(C₁₀H₁₂N₂O₈)(H₂O)₂]⁻", "what": "Reduction of Ce(IV) with 1 × ethylenediaminetetraacetate, at a net charge of 0, to Ce(III), with no proton", "ligand": {"name": "ethylenediaminetetraacetate", "as_a_neutral_molecule": "C₁₀H₁₆N₂O₈", "SMILES_without_its_movable_protons,_and_with_its_donors_numbered": "[O-:3]C(=[O:7])C[N:1](CC([O-:4])=[O:8])CC[N:2](CC([O-:5])=[O:9])CC([O-:6])=[O:10]"}, "about": "An equilibrium in water at 25 °C and infinite dilution, of the sort that decides what wet etches, cleans and polishes dissolve and keep in solution. A complex here has one central atom, and is given in its lowest form found, with whatever number of bound waters that has. Ions and ligands are crossed to fill series, so many of these species would really precipitate, polymerise or react further, or form too slowly to be seen, and none of that is considered.", "series": ["Reduction of M(IV) with 1 × ethylenediaminetetraacetate, at a net charge of 0, to M(III), with no proton", "Reduction of Ce(IV) with 1 × L, at a net charge of 0, to Ce(III), with no proton", "Reduction of Ce(IV) with n × ethylenediaminetetraacetate, at a net charge of +4 − 4n, to Ce(III), with no proton", "Reduction of Ce(IV) with 1 × ethylenediaminetetraacetate, at a net charge of q, to Ce(III), with no proton"], "method": {"solvent": "There are two models of the water, both inside a continuum. The fuller one gives each solute 12 explicit outer waters, beyond any that are bound to its centre. The other has no outer waters. The continuum has no hydrogen bonds, and hydrates small or highly charged ions too weakly, so without outer waters a reaction that neutralises charge is often too favourable by many powers of ten.", "structures": "The learned potential OrbMol-v2, with a cheap continuum and corrections from DFT, searched the number of bound waters, the donors, the protons' places, the shape and the conformation. The lowest forms were then relaxed in B3LYP-D4 by PySCF, in C-PCM water with SMD's radii, with def2-SVP on H to F, def2-TZVP on heavier atoms (less the main groups' f functions), and diffuse functions on N, chalcogens and halogens. They were ranked by their free energy in ωB97M-V, the main method, less 8 kJ/mol for each bound water, which is our estimate of its gain from outer waters. The lowest was given outer waters, as were any close second and any likely form with one or two more bound waters, which may last only among outer ones. The lowest of those was then taken, by that method and the potential's vibrations, or by DFT's own where those were in doubt. It's used in every method. The model with no outer waters uses the form from which that cluster was begun, which needn't be its own lowest. Except under its clusters, a species is described below as it is with no outer waters.", "outer_waters": "The learned potential searched about 250 arrangements of the outer waters on that form, and B3LYP-D4 relaxed the whole of the likeliest cluster in which the solute keeps its protons and ligands. Its vibrations are from one-sided differences of DFT's forces, less the potential's estimate of their anharmonic error. A solute X has the chemical potential of X(H₂O)₁₂, less that of (H₂O)₁₂ at a twelfth of the liquid's concentration. One minimum so stands for the liquid's many arrangements. Bound waters may come off as it relaxes, which leaves more than 12 outer ones, and those further ones are subtracted at water's own chemical potential. The solute's conformation isn't searched again among the waters, so it may keep an inner hydrogen bond that they would really open. A free ligand, or an ion with only water's ligands, usually has the mean of two or three independent searches. Any CCSD(T) value with outer waters is ωB97M-V's, plus what CCSD(T) changes in the reaction without them, in which each proton is for this counted as H₃O⁺ less H₂O. There is none if a species has another form among the waters.", "free_energies": "All methods share the terms for nuclear motion: a rigid rotor with B3LYP-D4's unscaled harmonic vibrations, from differences of its forces, with Grimme's free-rotor entropy for modes under about 100 cm⁻¹. Small imaginary wavenumbers, which waters' nearly free turns often give, count as real. The terms include the spin's multiplicity and the symmetry number, which for a complex and its clusters is that of its donors on the nearest ideal polyhedron, halved if it's chiral and its ligand isn't. A linear complex has the whole molecule's, if that is larger. Other forms, conformers and orbital degeneracy aren't counted. Solutes are at 1 mol/L, and water is the pure liquid.", "stand_ins": "So it searched again, with a closed-shell element standing in for the centre, for the forms and outer waters of [Ce(C₁₀H₁₂N₂O₈)(H₂O)₂], and for the forms and outer waters of [Ce(C₁₀H₁₂N₂O₈)(H₂O)₂]⁻. DFT relaxed both results with the real element, and the second was taken if it was clearly lower or a new form.", "energies": "Final energies are single points by PySCF, in the def2-TZVPD basis with density fitting, in SMD's continuum of water at 25 °C, with SMD18's radii for Br and I and at least 2 Å for each metal. Elements past Kr have def2's scalar-relativistic core potentials, and there is no other relativity, no spin–orbit coupling and no counterpoise correction. The second continuum is C-PCM, with 1.2 times the van der Waals radii (1.32 Å for H, and at least 2.4 Å for metals) and no surface tensions. The values in a vacuum are on the same structures. There most ions with two or more negative charges don't bind their last electrons, which only the basis holds in. Ce has def2-TZVP, with no diffuse functions. Open shells are unrestricted. Several fillings of the centre's open shell were tried where its levels lie close. ", "water": "With outer waters, a water molecule's chemical potential is the step from (H₂O)₁₂ to (H₂O)₁₃, by the means of about 16 searches of each. Without them, it's that of one molecule in the continuum, at 55.34 mol/L.", "protons": "With outer waters, the proton's chemical potential is calculated, as the step from (H₂O)₁₂ to H⁺(H₂O)₁₂. Without them it isn't calculated: its hydration free energy is −1112.5 kJ/mol, which Tissandier and colleagues derived from measurements (as given by Kelly, Cramer and Truhlar, J. Phys. Chem. B 111, 408).", "electrons": "The electron is at the standard hydrogen electrode, with H₂ gas at 1 bar calculated in the same method.", "properties": "Charges, spins and Wiberg's bond orders are of ωB97M-V's orbitals in SMD, in intrinsic atomic orbitals that are built on the free atoms' Hartree–Fock orbitals. The frontier levels are that calculation's too, where the lowest empty one is often a diffuse state, and the dipole is about the centre of mass.", "tests": "Of 464 species that were searched again with twice the starts, 13 came out over 14 kJ/mol lower with outer waters, which is 2.5 powers of ten in a constant, and 13 as much higher. The largest fall was 25 kJ/mol. Of 925 searches of outer waters on ions that had several, 1 ended over 25 kJ/mol above their middle one, or the lower of two. Such a stray is left out, but wouldn't be noticed in a complex with a ligand, which nearly always has only one. In 189 reactions with no outer waters, ωB97M-V/def2-QZVPPD was 2.9 kJ/mol from the main method on average (4.2% of their free energies' mean size). In 189 reactions with no outer waters, ωB97M-V by Psi4 was 0.9 kJ/mol from the main method on average (1.3% of their free energies' mean size).", "runs": "The runs below include those on rival forms, whose warnings needn't apply to the forms that are used."}, "results": [{"model": "with 12 outer waters", "equation": "[Ce(C₁₀H₁₂N₂O₈)(H₂O)₂] + e⁻ ⇌ [Ce(C₁₀H₁₂N₂O₈)(H₂O)₂]⁻", "known_error": "Against 76 potentials that were measured, or follow from measured constants, ωB97M-V's values with 12 outer waters were 0.20 V off on average (34% of their mean size), with a mean error of +0.12. The other methods' average misses were: PBE0-D3(BJ) 0.19, r²SCAN-D4 0.31, CCSD(T) 0.08 (on 12). Between like-charged cases that differ only in the ion or the ligand, the 104 changes were off by 35% of their measured mean size, and 96% of the 83 of 0.2 V or more had the right sign. Within one oxidation state, the 46 changes were off by 14% of their measured mean size, and 100% of the 35 of 0.2 V or more had the right sign. The check of ωB97M-V, whose marks were 0.3 V, 50% and 85%, was passed. For the 5 with this case's charges, the mean error was +0.05, with a standard deviation of 0.33. For the 3 with this ion, the mean error was +0.38. For the 2 with this ligand, the mean error was +0.21.", "scatter": "Independent searches of one solute's outer waters scatter by about 6 kJ/mol, which here is a standard deviation of about 0.08 in the value.", "standard potential against the hydrogen electrode, in V": {"ωB97M-V": 1.08, "PBE0-D3(BJ)": 1.01, "r²SCAN-D4": -0.03}, "agreement": "The 3 methods differ in sign, and span 1.11, or 103% of ωB97M-V's value. They share the structures and the model of the water, whose errors aren't in that spread."}, {"model": "with no outer waters", "equation": "[Ce(C₁₀H₁₂N₂O₈)(H₂O)₂] + e⁻ ⇌ [Ce(C₁₀H₁₂N₂O₈)(H₂O)₂]⁻", "known_error": "Against 76 potentials that were measured, or follow from measured constants, ωB97M-V's values with no outer waters were 0.47 V off on average (83% of their mean size), with a mean error of +0.43. The other methods' average misses were: PBE0-D3(BJ) 0.36, r²SCAN-D4 0.27, LC-ωPBE-D3(BJ) 0.44, CCSD(T) 0.29 (on 12). Between like-charged cases that differ only in the ion or the ligand, the 104 changes were off by 29% of their measured mean size, and 99% of the 83 of 0.2 V or more had the right sign. Within one oxidation state, the 46 changes were off by 18% of their measured mean size, and 100% of the 35 of 0.2 V or more had the right sign. The check of ωB97M-V, whose marks were 0.3 V, 50% and 85%, was missed. For the 5 with this case's charges, the mean error was +0.32, with a standard deviation of 0.23. For the 3 with this ion, the mean error was +0.79. For the 2 with this ligand, the mean error was +0.11.", "standard potential against the hydrogen electrode, in V": {"ωB97M-V": 1.2, "PBE0-D3(BJ)": 0.95, "r²SCAN-D4": -0.02, "LC-ωPBE-D3(BJ)": 1.44}, "agreement": "The 4 methods differ in sign, and span 1.46, or 122% of ωB97M-V's value. They share the structures and the model of the water, whose errors aren't in that spread.", "in_another_continuum": {"ωB97M-V in C-PCM": 1.21}}], "free_energy's_parts_kJ_per_mol, with H₂ as the reductant": {"ωB97M-V energy in a vacuum": 1170.4, "ωB97M-V SMD solvation": -148.1, "the protons' cited hydration": -1112.5, "B3LYP-D4 nuclear motion, with spin and symmetry": -25.9, "total with no outer waters": -116.0, "ωB97M-V change to the model with outer waters": 12.2, "total with 12 outer waters": -103.8}, "second_search": {"about": "The species were searched again, with twice the starts and other random numbers, and their outer waters once more. The record's other values are the first search's.", "equation": "[Ce(C₁₀H₁₂N₂O₈)(H₂O)₂] + e⁻ ⇌ [Ce(C₁₀H₁₂N₂O₈)(H₂O)₂]⁻", "ωB97M-V's standard potential against the hydrogen electrode, in V": {"with 12 outer waters": 1.17, "with no outer waters": 1.24}, "ωB97M-V_free_energy_above_the_first_search's_form_with_no_outer_waters_kJ_per_mol": {"[Ce(C₁₀H₁₂N₂O₈)(H₂O)₂]": 1.6, "[Ce(C₁₀H₁₂N₂O₈)(H₂O)₂]⁻": -1.6}}, "species": [{"species": "[Ce(C₁₀H₁₂N₂O₈)(H₂O)₂]", "spin": "singlet", "coordination_number": 8, "shape": "distorted dodecahedral", "bonds_to_the_centre": [{"donor": "carboxyl O of C₁₀H₁₂N₂O₈", "B3LYP-D4_lengths_Å": [2.263, 2.265, 2.284, 2.285], "ωB97M-V_bond_orders": [0.7, 0.7, 0.7, 0.7]}, {"donor": "amine N of C₁₀H₁₂N₂O₈", "B3LYP-D4_lengths_Å": [2.682, 2.693], "ωB97M-V_bond_orders": [0.35, 0.35]}, {"donor": "H₂O", "B3LYP-D4_lengths_Å": [2.527, 2.532], "ωB97M-V_bond_orders": [0.35, 0.35]}], "ωB97M-V_charges_e": {"Ce": 1.34, "C₁₀H₁₂N₂O₈": -1.75, "H₂O, on average": 0.2}, "most_positive_proton": {"on": "O", "ωB97M-V_charge_e": 0.435, "B3LYP-D4_bond_length_Å": 0.971}, "ωB97M-V_levels_eV": {"highest filled": -10.11, "lowest empty": -1.743}, "ωB97M-V_dipole_D": 1.39, "ωB97M-V_SMD_solvation_energy_kJ_per_mol": -271.9, "B3LYP-D4_zero_point_energy_kJ_per_mol": 746.5, "symmetry_number": 1.0, "searched": {"relaxations by the learned potential": 720, "constitutions ranked by DFT": 64, "forms that DFT began to relax": 18}, "other_forms": [{"form": "[Ce(C₁₀H₁₂N₂O₈)(H₂O)]", "spin": "singlet", "shape": "pentagonal bipyramidal", "donors": {"carboxyl O of C₁₀H₁₂N₂O₈": 4, "amine N of C₁₀H₁₂N₂O₈": 2, "H₂O": 1}, "free_energy_above_it_with_no_outer_waters_kJ_per_mol": {"ωB97M-V": 15.4, "PBE0-D3(BJ)": 9.0, "r²SCAN-D4": 14.4, "LC-ωPBE-D3(BJ)": 8.5}}, {"form": "[Ce(C₁₀H₁₂N₂O₈)(H₂O)₃]", "spin": "singlet", "shape": "tricapped trigonal prismatic", "donors": {"carboxyl O of C₁₀H₁₂N₂O₈": 4, "amine N of C₁₀H₁₂N₂O₈": 2, "H₂O": 3}, "free_energy_above_it_with_no_outer_waters_kJ_per_mol": {"ωB97M-V": 34.0, "PBE0-D3(BJ)": 40.7, "r²SCAN-D4": 30.8, "LC-ωPBE-D3(BJ)": 42.8}}], "B3LYP-D4_harmonic_wavenumbers_cm⁻¹": "19i 35 47 50 57 58 67 72 87 96 103 113 125 129 141 154 173 187 206 229 232 240 250 262 267 268 280 332 351 353 362 369 383 430 440 444 453 458 487 513 552 560 590 600 629 668 709 711 728 733 848 874 938 938 941 943 973 983 987 998 1012 1038 1082 1119 1127 1133 1188 1237 1266 1277 1281 1312 1316 1322 1326 1328 1337 1358 1370 1372 1374 1388 1418 1425 1426 1437 1449 1470 1475 1560 1560 1654 1657 1658 1671 3036 3044 3053 3053 3056 3057 3112 3113 3118 3118 3126 3140 3741 3744 3821 3825", "B3LYP-D4_atoms_Å": "Ce 0.000 0.000 0.000; O 0.672 2.150 0.224; C 0.469 2.986 1.193; O 0.969 4.110 1.243; C -0.393 2.468 2.335; N -1.276 1.345 1.953; C -1.428 0.407 3.077; C -0.211 -0.499 3.215; O 0.490 -0.655 2.134; O 0.040 -1.066 4.280; C -2.594 1.827 1.474; C -2.522 2.424 0.082; N -2.055 1.448 -0.934; C -1.579 2.135 -2.147; C -0.604 1.272 -2.939; O -0.001 0.349 -2.257; O -0.392 1.491 -4.132; C -3.114 0.475 -1.277; C -3.128 -0.756 -0.381; O -2.008 -1.026 0.212; O -4.137 -1.456 -0.292; H 0.320 2.126 3.100; H -0.968 3.296 2.778; H -2.282 -0.257 2.877; H -1.624 0.926 4.029; H -2.992 2.590 2.165; H -3.296 0.984 1.499; H -1.842 3.285 0.067; H -3.521 2.804 -0.193; H -2.411 2.459 -2.794; H -1.018 3.034 -1.853; H -4.108 0.951 -1.278; H -2.940 0.089 -2.292; O 2.507 -0.222 -0.233; O 0.470 -2.376 -0.739; H 1.155 -2.482 -1.419; H 2.968 0.613 -0.048; H 2.924 -0.882 0.345; H -0.313 -2.838 -1.083", "its_clusters_with_outer_waters": [{"hydrogen_bonds_given_to_the_outer_waters": 4, "hydrogen_bonds_taken_from_them": 7, "ωB97M-V_charge_on_them_e": 0.01, "B3LYP-D4_bonds_to_the_centre_Å": {"carboxyl O of C₁₀H₁₂N₂O₈": [2.267, 2.275, 2.311, 2.319], "amine N of C₁₀H₁₂N₂O₈": [2.703, 2.71], "H₂O": [2.407, 2.448]}, "ωB97M-V_chemical_potential_less_that_with_no_outer_waters_kJ_per_mol": -35.1}], "the_first_cluster's_B3LYP-D4_atoms_Å": "Ce 0.000 0.000 0.000; O 0.627 2.181 0.437; C 0.535 2.762 1.581; O 1.310 3.656 1.957; C -0.539 2.253 2.526; N -1.434 1.233 1.941; C -1.751 0.192 2.934; C -0.608 -0.800 3.092; O 0.289 -0.788 2.162; O -0.581 -1.582 4.051; C -2.667 1.837 1.382; C -2.431 2.523 0.050; N -1.949 1.586 -0.994; C -1.369 2.311 -2.136; C -0.371 1.444 -2.890; O 0.140 0.469 -2.214; O -0.049 1.701 -4.055; C -3.025 0.681 -1.451; C -3.138 -0.598 -0.633; O -2.067 -0.952 0.001; O -4.179 -1.258 -0.642; H 0.002 1.826 3.381; H -1.110 3.112 2.916; H -2.616 -0.389 2.584; H -2.015 0.616 3.917; H -3.080 2.575 2.090; H -3.421 1.047 1.281; H -1.690 3.325 0.156; H -3.374 2.995 -0.275; H -2.139 2.694 -2.826; H -0.798 3.175 -1.764; H -3.998 1.198 -1.477; H -2.808 0.348 -2.477; O 2.446 0.018 0.101; O 0.580 -2.153 -0.906; H 1.214 -2.191 -1.684; H 2.877 0.751 0.608; H 2.914 -0.832 0.350; H 0.878 -2.830 -0.246; O 4.771 -1.962 -1.805; H 5.502 -2.568 -2.000; H 4.544 -2.108 -0.857; O 2.292 3.283 -1.604; H 1.752 2.878 -0.895; H 2.879 2.570 -1.905; O 3.700 -2.249 0.716; H 3.889 -2.172 1.687; H 2.994 -2.935 0.675; O 1.517 -3.936 0.902; H 1.387 -3.847 1.881; H 1.506 -4.885 0.707; O 1.358 -3.480 3.586; H 0.652 -2.821 3.809; H 1.234 -4.221 4.198; O 2.243 -2.281 -2.979; H 3.157 -2.222 -2.618; H 2.157 -1.486 -3.555; O 3.622 2.044 1.497; H 3.032 2.825 1.548; H 4.501 2.374 1.258; O 3.804 -2.081 3.446; H 2.996 -2.627 3.575; H 3.476 -1.158 3.552; O 3.816 0.688 -2.233; H 3.230 0.462 -1.475; H 4.415 -0.084 -2.261; O 2.630 0.448 3.528; H 3.110 0.975 2.852; H 1.842 0.120 3.054; O 2.079 3.027 4.688; H 2.229 2.092 4.436; H 1.799 3.433 3.846; O 2.298 0.113 -4.488; H 1.468 0.633 -4.412; H 2.846 0.423 -3.729"}, {"species": "[Ce(C₁₀H₁₂N₂O₈)(H₂O)₂]⁻", "spin": "doublet", "spins_tried": ["doublet"], "ωB97M-V_⟨S²⟩": 0.751, "coordination_number": 8, "shape": "distorted dodecahedral", "bonds_to_the_centre": [{"donor": "carboxyl O of C₁₀H₁₂N₂O₈", "B3LYP-D4_lengths_Å": [2.423, 2.436, 2.461, 2.465], "ωB97M-V_bond_orders": [0.44, 0.43, 0.42, 0.41]}, {"donor": "amine N of C₁₀H₁₂N₂O₈", "B3LYP-D4_lengths_Å": [2.742, 2.752], "ωB97M-V_bond_orders": [0.26, 0.26]}, {"donor": "H₂O", "B3LYP-D4_lengths_Å": [2.642, 2.643], "ωB97M-V_bond_orders": [0.26, 0.26]}], "ωB97M-V_charges_e": {"Ce": 1.34, "C₁₀H₁₂N₂O₈": -2.63, "H₂O, on average": 0.15}, "ωB97M-V_spin_on_the_centre": 1.01, "most_positive_proton": {"on": "O", "ωB97M-V_charge_e": 0.426, "B3LYP-D4_bond_length_Å": 0.971}, "ωB97M-V_levels_eV": {"highest filled": -8.204, "lowest empty": 0.542}, "ωB97M-V_dipole_D": 5.95, "ωB97M-V_SMD_solvation_energy_kJ_per_mol": -420.0, "B3LYP-D4_zero_point_energy_kJ_per_mol": 741.8, "symmetry_number": 1.0, "searched": {"relaxations by the learned potential": 1152, "constitutions ranked by DFT": 79, "forms that DFT began to relax": 15}, "other_forms": [{"form": "[Ce(C₁₀H₁₂N₂O₈)(H₂O)]⁻", "spin": "doublet", "shape": "pentagonal bipyramidal", "donors": {"carboxyl O of C₁₀H₁₂N₂O₈": 4, "amine N of C₁₀H₁₂N₂O₈": 2, "H₂O": 1}, "free_energy_above_it_with_no_outer_waters_kJ_per_mol": {"ωB97M-V": 2.9, "PBE0-D3(BJ)": -2.2, "r²SCAN-D4": 2.1, "LC-ωPBE-D3(BJ)": -2.7}}, {"form": "[Ce(C₁₀H₁₂N₂O₈)]⁻", "spin": "doublet", "shape": "octahedral", "donors": {"carboxyl O of C₁₀H₁₂N₂O₈": 4, "amine N of C₁₀H₁₂N₂O₈": 2}, "free_energy_above_it_with_no_outer_waters_kJ_per_mol": {"ωB97M-V": 12.4, "PBE0-D3(BJ)": 5.9, "r²SCAN-D4": 7.7, "LC-ωPBE-D3(BJ)": 3.9}}], "B3LYP-D4_harmonic_wavenumbers_cm⁻¹": "30 42 47 53 58 64 68 81 88 90 97 103 107 113 116 126 156 166 182 186 199 207 215 220 241 248 256 270 277 340 351 353 359 362 368 423 444 450 476 502 550 564 596 608 633 668 714 720 736 741 851 872 934 937 940 941 974 989 993 999 1013 1039 1085 1130 1134 1141 1194 1239 1269 1277 1280 1318 1330 1338 1348 1350 1353 1389 1403 1404 1407 1410 1418 1434 1437 1445 1450 1468 1474 1563 1569 1602 1602 1605 1614 3007 3016 3029 3029 3035 3036 3096 3097 3100 3102 3114 3128 3760 3761 3838 3840", "B3LYP-D4_atoms_Å": "Ce 0.000 0.000 0.000; O 1.156 -1.956 -0.946; C 0.647 -2.799 -1.761; O 1.294 -3.662 -2.386; C -0.860 -2.689 -2.021; N -1.589 -2.051 -0.917; C -1.747 -2.993 0.205; C -1.774 -2.351 1.594; O -1.149 -1.244 1.732; O -2.342 -2.960 2.519; C -2.892 -1.520 -1.372; C -3.469 -0.463 -0.443; N -2.619 0.741 -0.331; C -2.689 1.572 -1.548; C -1.678 1.217 -2.641; O -0.587 0.669 -2.268; O -1.944 1.533 -3.817; C -2.977 1.533 0.853; C -1.861 2.489 1.289; O -0.669 2.171 0.957; O -2.166 3.484 1.975; H -0.965 -2.066 -2.922; H -1.266 -3.687 -2.266; H -2.643 -3.624 0.072; H -0.881 -3.672 0.228; H -3.629 -2.339 -1.465; H -2.759 -1.106 -2.380; H -3.609 -0.877 0.563; H -4.475 -0.189 -0.813; H -3.708 1.568 -1.972; H -2.460 2.615 -1.283; H -3.138 0.850 1.701; H -3.914 2.099 0.707; O 1.626 -0.043 2.084; O 2.212 1.270 -0.690; H 1.175 -0.229 2.923; H 2.138 0.766 2.244; H 3.023 0.741 -0.634; H 2.406 2.081 -0.193", "its_clusters_with_outer_waters": [{"hydrogen_bonds_given_to_the_outer_waters": 3, "hydrogen_bonds_taken_from_them": 11, "ωB97M-V_charge_on_them_e": -0.46, "B3LYP-D4_bonds_to_the_centre_Å": {"carboxyl O of C₁₀H₁₂N₂O₈": [2.424, 2.44, 2.484, 2.507], "amine N of C₁₀H₁₂N₂O₈": [2.777, 2.783], "H₂O": [2.602, 2.605]}, "ωB97M-V_chemical_potential_less_that_with_no_outer_waters_kJ_per_mol": -30.0}], "the_first_cluster's_B3LYP-D4_atoms_Å": "Ce 0.000 0.000 0.000; O 1.328 -1.609 -1.347; C 0.877 -2.604 -2.019; O 1.569 -3.572 -2.384; C -0.596 -2.511 -2.411; N -1.419 -1.999 -1.304; C -1.661 -3.072 -0.322; C -1.842 -2.597 1.115; O -1.228 -1.529 1.452; O -2.527 -3.289 1.895; C -2.685 -1.428 -1.814; C -3.440 -0.606 -0.781; N -2.702 0.590 -0.314; C -2.778 1.685 -1.301; C -1.718 1.608 -2.397; O -0.564 1.192 -2.033; O -1.992 1.985 -3.552; C -3.205 1.035 0.993; C -2.209 1.886 1.776; O -0.975 1.805 1.441; O -2.623 2.578 2.725; H -0.642 -1.796 -3.247; H -0.957 -3.486 -2.779; H -2.518 -3.699 -0.619; H -0.778 -3.730 -0.286; H -3.355 -2.237 -2.162; H -2.448 -0.816 -2.694; H -3.678 -1.224 0.094; H -4.409 -0.309 -1.220; H -3.782 1.746 -1.751; H -2.589 2.642 -0.790; H -3.395 0.153 1.622; H -4.161 1.580 0.908; O 1.875 -0.687 1.672; O 1.818 1.850 -0.201; H 1.828 0.012 2.361; H 2.713 -0.582 1.166; H 2.668 1.620 0.203; H 1.524 2.691 0.227; O 1.743 -3.548 1.621; H 2.395 -3.695 0.902; H 1.722 -2.576 1.727; O 0.947 1.272 3.389; H 1.327 2.026 3.863; H 0.288 1.647 2.762; O -5.709 -0.459 3.321; H -5.511 0.498 3.420; H -4.883 -0.923 3.591; O 1.801 0.531 -3.290; H 1.795 -0.318 -2.809; H 1.013 0.979 -2.903; O -3.445 -1.897 4.098; H -2.663 -1.353 4.319; H -3.129 -2.429 3.327; O 3.773 -0.921 -0.327; H 2.943 -1.217 -0.772; H 4.085 -0.181 -0.895; O 0.593 4.002 0.938; H -0.063 3.338 1.253; H 0.984 4.372 1.743; O -5.206 2.298 3.556; H -4.270 2.429 3.258; H -5.219 2.591 4.480; O -0.306 0.605 -5.363; H 0.493 0.445 -4.828; H -0.885 1.125 -4.761; O 3.627 -3.863 -0.515; H 2.968 -3.778 -1.243; H 4.008 -2.968 -0.445; O 4.301 1.134 -2.191; H 3.407 1.045 -2.598; H 4.294 2.009 -1.774; O -0.804 -0.851 4.087; H -0.214 -0.073 4.039; H -0.932 -1.112 3.144"}], "run_times": ["a search by a learned potential, with no result as it ran out of memory, 2 runs: 2,186 to 4,498 s each on 16 vCPUs (AMD EPYC, Intel Xeon).", "a search by a learned potential (OrbMol-v2, with a cheap continuum), with single points and forces by B3LYP-D4 in C-PCM water in PySCF, 4 runs (54 atoms): 3,334 to 7,956 s each on 32 vCPUs (AMD EPYC, Intel Xeon).", "relaxation of the likeliest forms by B3LYP-D4 in C-PCM water, in PySCF, 5 runs (42 to 48 atoms): 1,856 to 12,867 s each on 32 vCPUs (AMD EPYC, Intel Xeon).", "a search by a learned potential (OrbMol-v2, with a cheap continuum and a closed-shell stand-in for the centre), with single points and forces by B3LYP-D4 in C-PCM water in PySCF, 3 runs (54 atoms): 4,294 to 5,693 s each on 32 vCPUs (AMD EPYC, Intel Xeon).", "relaxation of the likeliest forms by B3LYP-D4 in C-PCM water, in PySCF, 5 runs (39 to 42 atoms): 745 to 7,577 s each on 16 vCPUs (AMD EPYC, Intel Xeon).", "a search by a learned potential (OrbMol-v2, with a cheap continuum), with single points by B3LYP-D4 in C-PCM water in PySCF (3 atoms): 18 s on 8 vCPUs (AMD EPYC).", "relaxation of the likeliest forms by B3LYP-D4 in C-PCM water, in PySCF (3 atoms): 17 s on 4 vCPUs (AMD EPYC).", "vibrations by B3LYP-D4 in C-PCM water, in PySCF, 2 runs (2 to 3 atoms): 5 to 7 s each on 4 vCPUs (AMD EPYC).", "def2-TZVPD single points in PySCF, in four functionals in SMD water, and in ωB97M-V also in C-PCM and a vacuum, 2 runs (2 to 3 atoms): 5 to 11 s each on 4 vCPUs (AMD EPYC).", "def2-TZVPD single points in PySCF, in four functionals in SMD water, and in ωB97M-V also in C-PCM and a vacuum, 15 runs (33 to 39 atoms): 1,319 to 3,250 s each on 16 vCPUs (AMD EPYC, Intel Xeon).", "def2-TZVPD single points in PySCF, in four functionals in SMD water, and in ωB97M-V also in C-PCM and a vacuum, 4 runs (42 atoms): 1,584 to 2,341 s each on 32 vCPUs (AMD EPYC, Intel Xeon).", "vibrations by B3LYP-D4 in C-PCM water, in PySCF, 29 runs (33 to 42 atoms): 1,280 to 5,840 s each on 32 vCPUs (AMD EPYC, Intel Xeon).", "a search for forms with more bound waters by a learned potential (OrbMol-v2, with a cheap continuum), with single points by B3LYP-D4 in C-PCM water in PySCF, 4 runs (42 atoms): 253 to 1,174 s each on 16 vCPUs (AMD EPYC).", "a search of outer waters by a learned potential (OrbMol-v2, with a cheap continuum), 4 runs (75 atoms): 1,179 to 2,471 s each on 32 vCPUs (AMD EPYC, Intel Xeon).", "relaxation with outer waters by B3LYP-D4 in C-PCM water, in PySCF, 6 runs (75 atoms): 3,664 to 5,852 s each on 32 vCPUs (AMD EPYC, Intel Xeon).", "a search of outer waters by a learned potential (OrbMol-v2, with a cheap continuum), with a closed-shell stand-in for the centre, 4 runs (75 atoms): 1,524 to 2,811 s each on 32 vCPUs (AMD EPYC, Intel Xeon).", "vibrations with outer waters by B3LYP-D4 in C-PCM water, in PySCF, 39 runs (75 atoms): 2,971 to 9,593 s each on 32 vCPUs (AMD EPYC, Intel Xeon).", "vibrations with outer waters in PySCF, with no result as it passed its time limit: 10,804 s on 32 vCPUs (AMD EPYC).", "vibrations with outer waters by B3LYP-D4 in C-PCM water, in PySCF (75 atoms): 4,238 s on 60 vCPUs (AMD EPYC).", "def2-TZVPD single points in PySCF, in three functionals in SMD water, 4 runs (75 atoms): 2,482 to 3,313 s each on 60 vCPUs (Intel Xeon).", "a search by a learned potential (OrbMol-v2, with a cheap continuum), with single points by B3LYP-D4 in C-PCM water in PySCF (51 atoms): 4,008 s on 16 vCPUs (AMD EPYC).", "a search by a learned potential, with no result as it passed its time limit, 6 runs: 5,404 s each on 16 vCPUs (AMD EPYC, Intel Xeon).", "a search by a learned potential (OrbMol-v2, with a cheap continuum and a closed-shell stand-in for the centre), with single points by B3LYP-D4 in C-PCM water in PySCF (51 atoms): 3,686 s on 16 vCPUs (Intel Xeon).", "relaxation with outer waters in PySCF, with no result as it ran out of memory, 2 runs: 560 to 615 s each on 32 vCPUs (AMD EPYC, Intel Xeon).", "relaxation with outer waters by B3LYP-D4 in C-PCM water, in PySCF, 2 runs (75 atoms): 3,933 to 4,478 s each on 60 vCPUs (Intel Xeon).", "a search by a learned potential, with no result as it passed its time limit: 10,804 s on 32 vCPUs (AMD EPYC).", "relaxation by B3LYP-D4 in C-PCM water, in PySCF (2 atoms): 17 s on 4 vCPUs (AMD EPYC)."]}